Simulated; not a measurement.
{"formula": "SrCa2FeH8", "space_group": "P-3m1", "property": "refractive index and optical absorption", "method": {"name": "r²SCAN by independent particles, moved to HSE06's gap, without excitons, local fields, phonons or spin–orbit coupling", "program": "dft"}, "notes": ["The onsets share the error of HSE06's gap. In our tests on eight compounds of Cr, Fe, Co or Ni without moments, HSE06's gap was always wider than the measured one, by 0.5 to 2.3 eV, about as much as it lay above plain r²SCAN's.", "The remaining notes are on the crystal's structure and ground state.", "The gap in r²SCAN is typically 20 to 30% too narrow, by our tests."], "caution": "Some of these results are doubtful; see the notes after them.", "structure": {"cell": {"a": 4.827, "c": 6.814}, "sites": [["Sr", "1a", 0, 0, 0], ["Ca", "2d", "1/3", "2/3", 0.3641], ["Fe", "1b", 0, 0, 0.5], ["H", "2d", "1/3", "2/3", 0.0413], ["H", "6i", 0.1536, 0.8464, 0.639]], "relaxed_in": "r²SCAN", "starting_structure": "a calculated one from the Alexandria database"}, "values": {"refractive_index_at_long_wavelengths": 1.9, "electronic_permittivity": 3.6, "refractive_index_at_589_nm": 1.94, "refractive_index_at_589_nm_by_polarisation": {"across c": 1.96, "along c": 1.92}, "birefringence_at_long_wavelengths": 0.036, "birefringence_at_589_nm": 0.04, "abbe_number": 28, "onset_of_direct_absorption_at_1_per_μm_eV": 4.33, "onset_above_band_gap_eV": 0.94, "onset_of_direct_absorption_at_10_per_μm_eV": 5.45, "direct_absorption_at_589_nm_per_μm": 0, "efficiency_of_an_ideal_solar_cell_0.5_μm_thick_by_direct_absorption_percent": 0.0}, "ground_state": {"method": "r²SCAN", "program": "dft", "energy_above_hull_meV_per_atom": 62, "magnetic_order": "none"}, "notes_on_the_results": {"notes": ["The shift to HSE06's gap, of 1.71 eV, is probably set by d or f levels. It would then be false for the other transitions, and this spectrum far from the real one.", "Every transition is moved up by 1.71 eV, which makes the least direct gap 4.09 eV, as in HSE06. The band gap in HSE06 is 3.39 eV, and without phonons nothing is absorbed between the two.", "The transition across r²SCAN's least direct gap, at M, is forbidden or nearly so: its Kane energy 2|p|²/m is under 0.01 eV. The first transition at that point whose mean Kane energy is 1 eV or more lies 2.78 eV higher.", "The polarisations' onsets lie close together: their spread, from where one reaches 1 per μm to where all do, is 0.06 eV.", "Up to 11 eV, the mean ε₂, smoothed by 0.1 eV, has peaks of 0.35 at 4.5 eV, 6.8 at 7.6 eV and 4.7 at 9.8 eV.", "If this gap lies between the filled and the empty d levels of Fe, HSE06 may overstate it, since in pyrite it sets such levels over 1 eV farther apart than GW does (Zhang and Jiang, 2021, Front. Chem. 9, 747972). The onsets would then be too high, and the index too low."], "on_the_method": {"known_error": "In our test on pyrite, in which so large a shift was set by d levels, this method put the edge of absorption over 1 eV too high."}}, "run_times": {"this_property": ["HSE06 single point with band energies (12 atoms, 100 k-points, bands at 5 k-points): 22 s on 16 vCPUs (Intel Xeon).", "r²SCAN single point with independent-particle optics (12 atoms, 144 k-points, 80 bands, k·p interpolation between the k-points): 38 s on 4 vCPUs (Intel Xeon).", "r²SCAN single point with independent-particle optics (12 atoms, 144 k-points, 1 k-point for the optics, 37 empty bands): 16 s on 4 vCPUs (Intel Xeon).", "Together these used 9.5 vCPU-minutes."]}}